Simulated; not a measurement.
{"formula": "TbAg2In", "space_group": "Fm-3m", "property": "Bader charges", "method": {"name": "r²SCAN, with Bader's analysis of the density", "program": "our DFT code", "known_error": "In our tests on ten compounds of lanthanides with 4f in the core, our DFT code's charge on the lanthanide was 0.03 to 0.08 e higher than VASP's, and no other element's differed by more."}, "notes": ["A Bader charge is not an oxidation state: in a salt it's usually smaller, and in an alloy it also counts how the atoms share the space.", "Our own script averages the atoms' charges, and gives any maximum of the density on a bond between two like atoms of a non-metal or metalloid to those atoms.", "Electrons between the atoms, as in an electride, count as an atom's unless the density has a maximum there.", "The remaining notes are on the crystal's structure and ground state.", "Tb is calculated as trivalent, with its 4f electrons held in the core, so their moment and levels are left out. Its PAW file is pslibrary's, regenerated with an added f projector that was set by agreement with VASP."], "structure": {"cell": {"a": 6.951}, "sites": [["Tb", "4a", 0, 0, 0], ["Ag", "8c", 0.25, 0.25, 0.25], ["In", "4b", 0.5, 0.5, 0.5]], "relaxed_in": "r²SCAN", "starting_structure": "a measured one from the Crystallography Open Database"}, "values": {"mean_charges_e": {"Tb": 1.53, "Ag": -0.72, "In": -0.1}, "mean_basin_volumes_Å3": {"Tb": 17.1, "Ag": 22.2, "In": 22.4}}, "ground_state": {"method": "r²SCAN", "program": "our DFT code", "energy_above_hull_meV_per_atom": 0, "magnetic_order_without_4f_moments": "none"}, "run_times": {"this_property": ["Our DFT code, r²SCAN single point with Bader charges (4 atoms, 14×14×14 k-mesh): 11 s on 4 vCPUs (AMD EPYC)."]}}